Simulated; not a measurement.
{"formula": "MnFe3P2", "space_group": "Pm", "property": "Bader charges", "method": {"name": "r²SCAN, with Bader's analysis of the density", "program": "our DFT code", "known_error": "In our tests on over 100 crystals, our DFT code's and VASP's mean charges of an element differed by 0.01 e in the median, and by about 0.3 e at most, in perchlorates, where our DFT code's match a calculation with all the electrons."}, "notes": ["Sites are numbered by element in the order of the structure's list, and are given only where an element's atoms differ by 0.05 e or more.", "A Bader charge is not an oxidation state: in a salt it's usually smaller, and in an alloy it also counts how the atoms share the space.", "Our own script averages the atoms' charges, and gives any maximum of the density on a bond between two like atoms of a non-metal or metalloid to those atoms.", "Electrons between the atoms, as in an electride, count as an atom's unless the density has a maximum there.", "The remaining notes are on the crystal's structure and ground state.", "r²SCAN puts the magnetic metals Cr, Fe and Co too low in energy beside many of their compounds, so one that has been made can seem unstable, most of all where that element is among its competing phases.", "r²SCAN can give a metal moments that are too large, or that the real one lacks, and can choose the wrong order."], "caution": "The crystal's structure or ground state is in some doubt; see the notes after the results.", "values": {"mean_charges_e": {"Mn": 0.82, "Fe": 0.36, "P": -0.95}, "charges_of_unlike_sites_e": {"Fe1": 0.62, "Fe2": 0.62, "Fe3": 0.62, "Fe4": 0.16, "Fe5": 0.28, "Fe6": 0.24, "Fe7": 0.18, "Fe8": 0.27, "Fe9": 0.25, "P1": -0.92, "P2": -0.94, "P3": -0.94, "P4": -0.99, "P5": -0.94, "P6": -0.99}, "mean_basin_volumes_Å3": {"Mn": 9.7, "Fe": 10.0, "P": 14.2}}, "structure": {"cell": {"a": 5.935, "b": 3.306, "c": 10.411, "beta": 90.15}, "sites": [["Mn", "1a", 0, 0, 0], ["Mn", "1a", 0.0954, 0, 0.7068], ["Mn", "1a", 0.5026, 0, 0.5013], ["Fe", "1a", 0.0972, 0, 0.2879], ["Fe", "1a", 0.5931, 0, 0.2094], ["Fe", "1a", 0.5994, 0, 0.791], ["Fe", "1b", 0.157, 0.5, 0.4971], ["Fe", "1b", 0.274, 0.5, 0.1279], ["Fe", "1b", 0.274, 0.5, 0.8707], ["Fe", "1b", 0.6563, 0.5, 0.9999], ["Fe", "1b", 0.7734, 0.5, 0.3695], ["Fe", "1b", 0.7728, 0.5, 0.6265], ["P", "1a", 0.4166, 0, 0.9978], ["P", "1a", 0.9181, 0, 0.497], ["P", "1b", 0.3931, 0.5, 0.337], ["P", "1b", 0.392, 0.5, 0.663], ["P", "1b", 0.8917, 0.5, 0.1622], ["P", "1b", 0.8927, 0.5, 0.8363]], "relaxed_in": "r²SCAN", "starting_structure": "a calculated one from the Materials Project"}, "ground_state": {"method": "r²SCAN", "program": "our DFT code", "energy_above_hull_meV_per_atom": 27, "magnetic_order": "ferromagnetic", "kind_of_order_is_decided_in_this_method": false}, "notes_on_the_results": {"notes": ["The remaining notes are on the crystal's structure and ground state.", "The magnetic order is undecided, since the lowest states are too close to rank with confidence."]}, "run_times": {"this_property": ["Our DFT code, r²SCAN single point with Bader charges (18 atoms, 448 k-points, spin-polarised): 3.9 min on 16 vCPUs (Intel Xeon)."]}}